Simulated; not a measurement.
{"formula": "BaY2Si2O7F2", "space_group": "P-1", "property": "point defect", "of": {"defect": "O vacancy", "site": ["O", "2i", 0.2942, 0.554, 0.6399]}, "method": {"name": "DD-RSH-CAM supercell at one k-point, with the atoms held where r²SCAN left them after a search in PBEsol, and corrected for its size", "program": "VASP 6.6.1, with our DFT code for the band gap and the permittivities, and pydefect 0.10.1 for the correction", "known_error": "Seven anion vacancies' levels were 0.2 eV from measured ones on average."}, "notes": ["A charge more negative than −2 would be unusual for this defect, and isn't counted.", "Only the nearest neighbours are listed, so longer bonds may be left out.", "In our tests on nine oxides of Zn, Cd or main-group metals, DD-RSH-CAM's gap was always wider than the measured one, by 0.7 eV on average. So this gap may be too wide, and levels may lie nearer one edge or both than is given.", "The remaining notes are on the crystal's structure and ground state.", "The gap in r²SCAN is typically 20 to 30% too narrow, by our tests."], "caution": "Some of these results are doubtful; see the notes after them.", "structure": {"cell": {"a": 5.168, "b": 6.842, "c": 11.744, "alpha": 92.96, "beta": 102.14, "gamma": 111.48}, "sites": [["Ba", "2i", 0.094, 0.3803, 0.2497], ["Y", "2i", 0.1729, 0.2017, 0.624], ["Y", "2i", 0.3166, 0.1948, 0.9559], ["Si", "2i", 0.2722, 0.9321, 0.218], ["Si", "2i", 0.372, 0.7516, 0.5656], ["O", "2i", 0.0215, 0.2737, 0.7909], ["O", "2i", 0.1272, 0.8534, 0.5558], ["O", "2i", 0.1722, 0.0587, 0.1168], ["O", "2i", 0.2942, 0.554, 0.6399], ["O", "2i", 0.3171, 0.0689, 0.3476], ["O", "2i", 0.4253, 0.7027, 0.4395], ["O", "2i", 0.448, 0.1183, 0.7846], ["F", "2i", 0.2862, 0.8261, 0.9457], ["F", "2i", 0.346, 0.4817, 0.0705]], "relaxed_in": "r²SCAN", "starting_structure": "a measured one from the Crystallography Open Database"}, "values": {"host_band_gap_eV": 9.04, "stable_charges": [2, 0, -1], "further_charges_may_be_stable": true, "transition_levels": [{"charges": "+2/0", "above_valence_band_eV": 5.21, "below_conduction_band_eV": 3.83}, {"charges": "0/-1", "above_valence_band_eV": 7.8, "below_conduction_band_eV": 1.24}]}, "ground_state": {"method": "r²SCAN", "program": "our DFT code", "energy_above_hull_meV_per_atom": 0, "magnetic_order": "none"}, "notes_on_the_results": {"notes": ["Charges from +2 to −4 were calculated, in a supercell of 84 atoms whose images lie 10.0 Å apart. There, at one mean-value k-point, away from Γ, VASP relaxed 16 defect structures with PBEsol, and then, with r²SCAN, the best at each charge that the defect held. A relaxation stops, often at its first step in the second functional, once it is predicted to gain under 4 meV more in the first or 8 meV in the second, and that gain is counted. One that runs out of steps may have up to 50 meV left. The size correction (after Kumagai and Oba) uses a static permittivity of 9.1 to 10.8 by axis. Of three sites it is on the one that is lowest at a charge of +2, by 0.33 and 1.23 eV in PBEsol. Its other charges were started only there, and on another site its levels may differ. Of the seven sites that O has, only three were calculated.", "VASP then ran DD-RSH-CAM on seven of the defect's structures and on the perfect cell, with the atoms held. Those are the states that were stable in r²SCAN or might become so, and the hybrid hasn't tested any other charge. The valence-band top is the perfect cell's highest level, moved by r²SCAN's step from its k-point to the true top, and the gap of 9.0 eV is DD-RSH-CAM's by our DFT code. DD-RSH-CAM's share of exact exchange falls from 100% at short range to 33% at long range, which is the inverse of the crystal's electronic permittivity, and is half way between at 0.3 Å.", "The study in r²SCAN has these doubts. At a charge of −3, but for the move of the conduction-band bottom to HSE06's, electrons are bound hardly more deeply than in the perfect crystal, if at all, and may lie on the host. So that charge isn't counted. Whether a charge more negative than −1 is stable isn't known, since that turns on an energy that this method can't give. The hybrid ran only on its structures, so a level beside a charge of −3 isn't settled here either.", "At a charge of −2 it was run only without spin, between two states that have spin. So a lower state there may have been missed, and the level that skips it isn't settled.", "As the Fermi level rises through the gap, the defect's charge seems to go from +2 to 0, then −1, then −3, then −4. (+2/0) lies 5.21 eV above the valence-band top and 3.83 eV below the conduction-band bottom. It takes more than one electron at once (negative U), and there the charge +1 lies 0.45 eV higher. (0/−1) lies 7.80 eV above the valence-band top and 1.24 eV below the conduction-band bottom. (−1/−3) isn't settled, and came out 8.04 eV above the valence-band top and 1.01 eV below the conduction-band bottom. It takes more than one electron at once, but there the charge −2 lies 0.04 eV higher, so near that a negative U isn't shown. (−3/−4) isn't settled, and came out 8.14 eV above the valence-band top and 0.90 eV below the conduction-band bottom.", "Counting from the valence-band top, the study from r²SCAN's energies, in HSE06's gap of 6.9 eV, has (+2/0) at 3.50 eV; (0/−1) at 6.13 eV; (−1/−3) at 6.38 eV; (−3/−4) at 6.68 eV. That puts (+2/0) 3.43 eV, (0/−1) 0.80 eV, (−1/−3) 0.55 eV and (−3/−4) 0.25 eV below HSE06's conduction-band bottom. Not all of that study's levels are settled.", "At a charge of +2, one Si atom nearby moves 1.0 Å away from the site, and then has 4 O at 1.58 to 1.76 Å. At a charge of 0, its nearest Si (at first 1.62 Å away) moves about 0.2 Å inwards. At a charge of −1, with one unpaired electron and 63% of the atoms' spin on one Y, its nearest Si (at first 1.62 Å away) moves about 0.25 Å inwards. At a charge of −3, with one unpaired electron and 58% of the atoms' spin on one Y, its nearest Si (at first 1.62 Å away) moves about 0.4 Å inwards. At a charge of −4, one Si atom nearby moves 1.2 Å, and then has 1 O at 1.69 Å, while one other Si atom moves 0.8 Å towards the site.", "At a charge of 0, DD-RSH-CAM leaves a force of 1.1 eV/Å, net of any in the perfect cell, on an atom, so that state might gain up to some tenths of an eV by relaxing.", "At a charge of −3 or −4 the defect has more electrons than its kind usually holds. The extra electrons may be trapped on the host's atoms beside it, and no run shows whether they would be lower if trapped far away."]}, "run_times": {"this_property": ["Our DFT code, r²SCAN DFPT permittivity and Born charges with their ground state (28 atoms, 30 k-points, further k-points of its own for the field's response): 30 s on 16 vCPUs (AMD EPYC).", "Our DFT code, RPA@r²SCAN dielectric matrix at one q-point with its ground state (28 atoms, 4 k-points, 1,560 empty bands, 150 eV screening cutoff): 82 s on 16 vCPUs (AMD EPYC).", "Our DFT code, DD-RSH-CAM single point (28 atoms, 18 k-points): 2.5 min on 16 vCPUs (AMD EPYC).", "Our DFT code, DD-RSH-CAM's screened stand-in single point with band energies (28 atoms, 18 k-points, bands at 1 k-point): 3.0 min on 16 vCPUs (AMD EPYC).", "Our DFT code, r²SCAN single point (28 atoms, 30 k-points): 21 s on 4 vCPUs (Intel Xeon Platinum 8488C).", "Our DFT code, HSE06 single point with band energies (28 atoms, 18 k-points, bands at 1 k-point): 2.9 min on 16 vCPUs (AMD EPYC).", "Our DFT code, r²SCAN single point with band energies (28 atoms, 72 k-points, bands at 4 k-points): 14 s on 16 vCPUs (AMD EPYC).", "Our DFT code, r²SCAN DFPT Γ-point phonons, permittivity and Born charges with their ground state (28 atoms, 30 k-points, further k-points of its own for the field's response): 90 s on 16 vCPUs (AMD EPYC).", "pydefect, finite-size charge corrections, 26 runs: 2 to 4 s each on 4 vCPUs (AMD EPYC), summing to 76 s.", "Its runs, timed or not, include those on the perfect crystal, and the semilocal search for the defect's structures."]}}